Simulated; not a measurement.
{"formula": "HgCd2Te3", "space_group": "Cc", "property": "Raman spectrum", "method": {"name": "harmonic modes at Γ, from force constants by displacements in r²SCAN+rVV10, and Born charges and Raman tensors by perturbation theory in r²SCAN, with Placzek's formula for a powder's areas at 532 nm and 300 K, off resonance", "program": "The DFT code, with our own scripts for the modes, their symmetries and their areas", "known_error": "In our tests on 40 insulators, half of 110 measured Raman lines were met within 1.4%, and nine in ten within 7%."}, "notes": ["Strongest means of largest area. Widths aren't calculated, and a narrow line may stand taller.", "Only a few kinds of bond are examined in naming a mode's motion, so it may also stretch others.", "Stability away from Γ wasn't calculated.", "The values leave out spin–orbit coupling.", "The remaining notes are on the crystal's structure and ground state.", "The ground state's two gaps alone don't show whether spin–orbit coupling has inverted the bands.", "Without spin–orbit coupling, a narrow gap in r²SCAN+rVV10 of a compound of Sb, Te, Hg or Tl can be too wide as well as too narrow.", "With spin–orbit coupling a gap in r²SCAN+rVV10 is usually too narrow, unless the bands are inverted, so it needn't be nearer the real one than the gap without."], "caution": "Some of these results are doubtful; see the notes after them.", "structure": {"cell": {"a": 7.985, "b": 13.828, "c": 7.989, "beta": 109.52}, "sites": [["Hg", "4a", 0, 0.0832, 0], ["Cd", "4a", -0.0007, 0.4168, 0.0005], ["Cd", "4a", 0.0005, 0.25, 0.5005], ["Te", "4a", 0.3751, 0.2497, 0.6261], ["Te", "4a", 0.3744, 0.4164, 0.1247], ["Te", "4a", 0.3759, 0.0835, 0.126]], "relaxed_in": "r²SCAN+rVV10", "starting_structure": "a calculated one from the Alexandria database"}, "values": {"lines_allowed_by_symmetry": 33, "strongest_line_cm-1": null, "strongest_line_percent_of_area": null, "strongest_line_efficiency_1e-9_per_cm_per_sr": null, "total_efficiency_1e-9_per_cm_per_sr": null, "lines": [{"frequency_cm-1": 20, "symmetry": "A″", "area_percent_of_strongest": null, "kinetic_energy_and_motion": "Hg 55%, Te 31%"}, {"frequency_cm-1": 21, "symmetry": "A′", "area_percent_of_strongest": null, "kinetic_energy_and_motion": "Hg 48%, Te 33%, Cd 19%"}, {"frequency_cm-1": 27, "symmetry": "A″", "area_percent_of_strongest": null, "kinetic_energy_and_motion": "Hg 40%, Te 32%, Cd 27%"}, {"frequency_cm-1": 27, "symmetry": "A′", "area_percent_of_strongest": null, "kinetic_energy_and_motion": "Hg 40%, Te 31%, Cd 29%"}, {"frequency_cm-1": 30, "symmetry": "A′", "area_percent_of_strongest": null, "kinetic_energy_and_motion": "Cd 42%, Te 35%, Hg 24%"}, {"frequency_cm-1": 35, "symmetry": "A″", "area_percent_of_strongest": null, "kinetic_energy_and_motion": "Cd 46%, Te 35%, Hg 19%"}, {"frequency_cm-1": 39, "symmetry": "A″", "area_percent_of_strongest": null, "kinetic_energy_and_motion": "Cd 40%, Hg 31%, Te 29%"}, {"frequency_cm-1": 40, "symmetry": "A′", "area_percent_of_strongest": null, "kinetic_energy_and_motion": "Cd 46%, Te 32%, Hg 21%"}, {"frequency_cm-1": 44, "symmetry": "A′", "area_percent_of_strongest": null, "kinetic_energy_and_motion": "Cd 53%, Te 35%"}, {"frequency_cm-1": 45, "symmetry": "A″", "area_percent_of_strongest": null, "kinetic_energy_and_motion": "Cd 56%, Te 35%"}, {"frequency_cm-1": 93, "symmetry": "A″", "area_percent_of_strongest": null, "kinetic_energy_and_motion": "Hg 45%, Cd 35%, Te 20%"}, {"frequency_cm-1": 96, "symmetry": "A′", "area_percent_of_strongest": null, "kinetic_energy_and_motion": "Cd 38%, Hg 35%, Te 27%"}, {"frequency_cm-1": 101, "symmetry": "A″", "area_percent_of_strongest": null, "kinetic_energy_and_motion": "Cd 49%, Te 29%, Hg 23%"}, {"frequency_cm-1": 101, "symmetry": "A′", "area_percent_of_strongest": null, "kinetic_energy_and_motion": "Cd 48%, Te 27%, Hg 25%"}, {"frequency_cm-1": 104, "symmetry": "A″", "area_percent_of_strongest": null, "kinetic_energy_and_motion": "Cd 53%, Te 33%"}, {"frequency_cm-1": 122, "symmetry": "A″", "area_percent_of_strongest": null, "kinetic_energy_and_motion": "Te 83%; stretches Hg–Te"}, {"frequency_cm-1": 123, "symmetry": "A′", "area_percent_of_strongest": null, "kinetic_energy_and_motion": "Te 78%, Hg 15%; stretches Hg–Te"}, {"frequency_cm-1": 125, "symmetry": "A′", "area_percent_of_strongest": null, "kinetic_energy_and_motion": "Te 78%; stretches Hg–Te"}, {"frequency_cm-1": 126, "symmetry": "A′", "area_percent_of_strongest": null, "kinetic_energy_and_motion": "Te 83%; stretches Hg–Te and Cd–Te"}, {"frequency_cm-1": 127, "symmetry": "A″", "area_percent_of_strongest": null, "kinetic_energy_and_motion": "Te 87%; stretches Hg–Te and Cd–Te"}, {"frequency_cm-1": 131, "symmetry": "A″", "area_percent_of_strongest": null, "kinetic_energy_and_motion": "Te 73%, Cd 17%; stretches Hg–Te and Cd–Te"}, {"frequency_cm-1": 134, "symmetry": "A′", "area_percent_of_strongest": null, "kinetic_energy_and_motion": "Cd 51%, Te 49%; stretches Cd–Te"}, {"frequency_cm-1": 136, "symmetry": "A″", "area_percent_of_strongest": null, "kinetic_energy_and_motion": "Te 52%, Cd 47%; stretches Cd–Te"}, {"frequency_cm-1": 139, "symmetry": "A′", "area_percent_of_strongest": null, "kinetic_energy_and_motion": "Te 54%, Cd 44%; stretches Cd–Te"}, {"frequency_cm-1": 139, "symmetry": "A″", "area_percent_of_strongest": null, "kinetic_energy_and_motion": "Te 62%, Cd 34%; stretches Cd–Te"}, {"frequency_cm-1": 145, "symmetry": "A′", "area_percent_of_strongest": null, "kinetic_energy_and_motion": "Te 55%, Cd 44%; stretches Cd–Te"}, {"frequency_cm-1": 146, "symmetry": "A″", "area_percent_of_strongest": null, "kinetic_energy_and_motion": "Te 61%, Cd 38%; stretches Cd–Te"}, {"frequency_cm-1": 147, "symmetry": "A′", "area_percent_of_strongest": null, "kinetic_energy_and_motion": "Te 58%, Cd 42%; stretches Cd–Te"}, {"frequency_cm-1": 147, "symmetry": "A″", "area_percent_of_strongest": null, "kinetic_energy_and_motion": "Te 59%, Cd 41%; stretches Cd–Te"}, {"frequency_cm-1": 153, "symmetry": "A′", "area_percent_of_strongest": null, "kinetic_energy_and_motion": "Te 65%, Cd 33%; stretches Cd–Te"}, {"frequency_cm-1": 153, "symmetry": "A″", "area_percent_of_strongest": null, "kinetic_energy_and_motion": "Te 66%, Cd 33%; stretches Cd–Te"}, {"frequency_cm-1": 154, "symmetry": "A″", "area_percent_of_strongest": null, "kinetic_energy_and_motion": "Te 65%, Cd 34%; stretches Cd–Te"}, {"frequency_cm-1": 155, "symmetry": "A′", "area_percent_of_strongest": null, "kinetic_energy_and_motion": "Te 65%, Cd 34%; stretches Cd–Te"}], "optical_modes_by_where_symmetry_allows_them": {"Raman and infrared": "16A′ + 17A″"}, "mean_electronic_permittivity": 9.21}, "ground_state": {"method": "r²SCAN+rVV10", "program": "dft", "energy_above_hull_meV_per_atom": 4, "magnetic_order": "none"}, "notes_on_the_results": {"notes": ["In r²SCAN+rVV10 the least direct gap is only 0.61 eV, under our limit of 0.7 eV, below which a response of third order depends strongly on the gap, and may not be converged. So the lines' areas are unsettled, and nothing that rests on them counts as a value.", "Its lines under 50 cm⁻¹ aren't counted among the strongest, in the shares or in the efficiencies. They lie close to the laser's own line, and their areas go nearly as the inverse square of an unsure frequency. As calculated, and in percent of the strongest line above 50 cm⁻¹, those areas are 2 at 20, 81 at 21, 58 at 27, 983 at 27, 689 at 30, 134 at 35, 524 at 39, 106 at 40, 184 at 44 and 9 at 45 cm⁻¹.", "By the unsettled areas, the line of largest area above 50 cm⁻¹, at 123 cm⁻¹ and of symmetry A′, has an efficiency of 151 × 10⁻⁹ per cm and steradian, and 14% of the area of all the transverse lines above 50 cm⁻¹. Together, they have 1102 × 10⁻⁹ per cm and steradian.", "The line at 125 cm⁻¹ is 100% as strong as the strongest, so a small error could make them change places.", "A spectrum might not resolve the strongest and the line at 122.2 cm⁻¹. As one line, they would have an efficiency of 255 × 10⁻⁹ per cm and steradian, but only vibrations that symmetry makes equal count as one line here.", "In the vibration at 123 cm⁻¹, with the largest move of an atom taken as 0.1 Å, the first-order changes of length include −0.02 to +0.08 Å for Cd–Te (2.82 Å long) and −0.12 to +0.13 Å for Hg–Te (2.83 Å long).", "For the three strongest lines above 50 cm⁻¹ by the unsettled areas, the sites with at least 15% of the kinetic energy are: Te2 (29%), Te1 (27%), Te3 (21%) and Hg (15%) in the A′ line at 123 cm⁻¹; Te3 (35%) and Te2 (29%) in the A′ line at 125 cm⁻¹; Hg (35%), Te2 (21%), Cd1 (20%) and Cd2 (18%) in the A′ line at 96 cm⁻¹. An element's sites are numbered in the structure's order.", "With a least direct gap of only 0.61 eV in r²SCAN+rVV10, the Raman strengths are rough, and in our test a gap of 1.2 eV gave ZnO the wrong strongest line. They grow fast as a gap narrows, so any error in the gap shows in them, and a laser of 2.33 eV that is near the real gap, or above it, gives other strengths, by resonance.", "Polar modes are given at their transverse frequencies, with only the Raman area that is scattered within about 15 cm⁻¹ of those. Their longitudinal and oblique waves scatter at other frequencies, up to 161 cm⁻¹, and are left out of the lines, the total and the shares."]}, "run_times": {"this_property": ["r²SCAN+rVV10 finite-difference Γ-point phonons with their ground state (12 atoms, 96 k-points): 8.7 min on 16 vCPUs (AMD EPYC).", "r²SCAN DFPT permittivity and Born charges with their ground state (12 atoms, 96 k-points, further k-points of its own for the field's response): 4.5 min on 16 vCPUs (AMD EPYC).", "r²SCAN DFPT Raman tensors and χ⁽²⁾ with their ground state (12 atoms, 3×3×3 k-mesh, 252-point k-mesh for the density and further k-points of its own for the field's response): 84 min on 16 vCPUs (AMD EPYC).", "Together these used 26 vCPU-hours."]}}